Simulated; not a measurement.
{"formula": "Cu3(TeO3)2F2", "space_group": "C2/m", "property": "effective masses", "method": {"name": "r²SCAN+rVV10 without spin–orbit coupling or phonons, as the bare bands' conductivity masses, averaged over each edge's carriers at 300 K", "program": "The DFT code and BoltzTraP2 26.3.1"}, "notes": ["The layers lie in the ab plane.", "A carrier's mass is the harmonic mean over directions.", "The distance to the next band is the least at one k-point, among the states within 0.1 eV of the edge.", "Spin–orbit coupling on its heavy atoms can change the masses markedly.", "The moments are held in their order, which a real crystal may have lost at 300 K. Another order, even of nearly the same energy, can halve or double a heavy mass.", "The remaining notes are on the crystal's structure and ground state.", "r²SCAN binds monovalent Cu in oxides too weakly against divalent Cu and the metal, by about 0.1 eV for each Cu atom in our test against measurement. So it makes Cu₂O unstable against CuO and Cu, though the real one is stable.", "Without a U, the gap in r²SCAN+rVV10 of a compound with moments on an open d shell can be several times too narrow.", "r²SCAN+rVV10 can choose the wrong magnetic order, or give one to a crystal that really has none."], "caution": "Some of these results are doubtful; see the notes after them.", "values": {"electron_mass_mₑ": 17, "electron_masses_by_direction_mₑ": {"at 22° from [101]": 45, "across that direction": 13}, "electron_mass_within_layers_mₑ": 14, "electron_density_of_states_mass_mₑ": 16, "effective_density_of_conduction_states_at_300_K_per_cm3": 1.6e+21, "distance_to_the_next_conduction_band_of_its_spin_eV": 0.0, "hole_mass_mₑ": 2.3, "hole_masses_by_direction_mₑ": {"along b": 1.3, "normal to the bc plane": 3.0, "along c": 5.4}, "hole_mass_within_layers_mₑ": 1.8, "hole_density_of_states_mass_mₑ": 2.3, "effective_density_of_valence_states_at_300_K_per_cm3": 8.8e+19, "distance_to_the_next_valence_band_of_its_spin_eV": 0.02}, "structure": {"cell": {"a": 9.394, "b": 6.219, "c": 6.619, "beta": 105.11}, "sites": [["Cu", "2a", 0, 0, 0], ["Cu", "4i", 0.3989, 0, 0.1588], ["Te", "4i", 0.1764, 0, 0.6824], ["O", "4i", 0.3661, 0, 0.8503], ["O", "8j", 0.0889, 0.1957, 0.8403], ["F", "4i", 0.3215, 0, 0.3977]], "relaxed_in": "r²SCAN+rVV10", "starting_structure": "a calculated one from the Open Quantum Materials Database"}, "ground_state": {"method": "r²SCAN+rVV10", "program": "dft", "energy_above_hull_meV_per_atom": 88, "magnetic_order": "antiferromagnetic"}, "notes_on_the_results": {"notes": ["The gap of these bands, 1.23 eV, is well under HSE06's, 3.15, but HSE06 can overstate the gaps of such compounds, so either may be the nearer.", "The magnetic cell is twice as large as the crystal's primitive cell. That folds the bands, so the next band can be the same one, brought from another wavevector."], "on_the_method": {"known_error": "We have no test on magnets or on bands as narrow as its electrons', whose masses depend strongly on the functional, and whose real carriers often hop as small polarons."}}, "run_times": {"this_property": ["r²SCAN+rVV10 single point with band energies, 5 runs (26 atoms, 96 k-points, spin-polarised): from 18 s (bands at 53 k-points) to 1.8 min (bands at 320 k-points) on 16 vCPUs (AMD EPYC), summing to 5.7 min.", "BoltzTraP2, band interpolation and Boltzmann transport (26 atoms, 14 bands, 573 irreducible k-points): 7 s on 4 vCPUs (AMD EPYC).", "Together these used 91 vCPU-minutes."]}}